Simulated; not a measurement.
{"formula": "Ba2CuO3", "space_group": "Immm", "property": "magnetic ground state among collinear orders", "method": {"name": "r²SCAN", "program": "our DFT code", "known_error": "On insulators without a U in our tests, it told rightly whether a magnet has a net moment or is an antiferromagnet in 124 of 135, missed measured ordered moments by 0.4 μB on average, and gave an order to 9 of 22 that really have none. Its competing phases and elements may have used one too. Put on one zero, their energies agreed within 0.13 meV per atom in nine of ten, but about one magnetic run in fifty ended in another state."}, "notes": ["The moments are spins alone, and a site's is that within a sphere whose radius is about 0.4 of its atom's shortest bond.", "A label such as O2 counts that element's sites, in the structure's order."], "caution": "Some of these results are doubtful; see the notes after them.", "structure": {"cell": {"a": 3.802, "b": 4.105, "c": 13.091}, "sites": [["Ba", "4i", 0, 0, 0.3544], ["Cu", "2a", 0, 0, 0], ["O", "2d", 0.5, 0, 0.5], ["O", "4i", 0, 0, 0.1469]], "relaxed_in": "r²SCAN", "starting_structure": "a calculated one from the Materials Project"}, "values": {"magnetic_order": "antiferromagnetic", "kind_of_order_is_decided_in_this_method": true, "net_moment_μB_per_formula_unit": 0.0, "site_moments_μB": {"Cu": [0.41, -0.41], "O2": [0.05, -0.05]}, "list_of_orders": [{"order": "the ground state's order (spins opposed in all of the Cu–Cu pairs at 3.80 Å and all at 4.12 Å)", "energy_meV_per_magnetic_atom": -61}, {"order": "spins opposed in none of the Cu–Cu pairs at 3.80 Å and all at 4.12 Å", "energy_meV_per_magnetic_atom": -61}, {"order": "no moments", "energy_meV_per_magnetic_atom": 0}]}, "ground_state": {"method": "r²SCAN", "program": "our DFT code", "energy_above_hull_meV_per_atom": 0}, "notes_on_the_results": {"notes": ["By their coarse meshes of k-points, the list's energies can be several meV off.", "An estimate puts this formula's other structure higher. It rests on a stored DFT result in VASP's r²SCAN, shifted by a fit to the scale of our DFT code's r²SCAN. Only the shift depends on a structure that a learned potential relaxed.", "Spins are opposed in all of the Cu–Cu pairs at 3.80 Å and in all at 4.11 Å. The spins form alternating (110) layers, 2.8 Å apart. The pairs that O bridges at over 140° are Cu–O–Cu at 4.11 Å (180°), all opposed.", "This is the lowest state found from eight collinear starts. The list's distances and energies, per Cu, are from rougher runs with fewer k-points, on the structure relaxed from parallel spins. With the two compared states relaxed and with the full k-points, this state lies 51 meV per Cu below the state without moments. In the list, the state at 0 is a metal.", "Without a U, the gap in r²SCAN of a compound with moments on an open d shell can be several times too narrow."]}}